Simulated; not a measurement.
{"formula": "PbCu2(SeO3)3", "space_group": "P-1", "property": "refractive index and optical absorption", "method": {"name": "r²SCAN by independent particles, moved to HSE06's gap, without excitons, local fields, phonons or spin–orbit coupling", "program": "dft", "known_error": "We have no test on magnets, and in our tests on 54 other crystals with direct gaps over 1.2 eV, it missed the refractive index measured below the gap by 3% on average."}, "notes": ["The onsets share the error of HSE06's gap. In our tests on nine magnetic oxides of copper, HSE06's gap was always wider than the measured one, by 1.4 eV on average.", "Coordinates of k are in the reciprocal axes of the conventional cell.", "The remaining notes are on the crystal's structure and ground state.", "r²SCAN can choose the wrong magnetic order, or give one to a crystal that really has none."], "caution": "Some of these results are doubtful; see the notes after them.", "values": {"refractive_index_at_long_wavelengths": 1.97, "electronic_permittivity": 3.89, "refractive_index_at_589_nm": 2.03, "refractive_index_at_589_nm_by_polarisation": {"nearly perpendicular to the ac plane": 1.96, "at 31° from a": 2.04, "at 15° from c": 2.08}, "birefringence_at_long_wavelengths": 0.104, "birefringence_at_589_nm": 0.116, "abbe_number": 23, "onset_of_direct_absorption_at_1_per_μm_eV": 3.58, "onset_above_band_gap_eV": 0.22, "onset_of_direct_absorption_at_10_per_μm_eV": 3.75, "direct_absorption_at_589_nm_per_μm": 0, "efficiency_of_an_ideal_solar_cell_0.5_μm_thick_by_direct_absorption_percent": 1.2}, "structure": {"cell": {"a": 7.818, "b": 9.213, "c": 12.584, "alpha": 82.52, "beta": 73.04, "gamma": 89.8}, "sites": [["Pb", "2i", 0.0547, 0.1399, 0.3428], ["Pb", "2i", 0.1229, 0.6564, 0.3476], ["Cu", "2i", 0.1662, 0.24, 0.0137], ["Cu", "2i", 0.2244, 0.8319, 0.9619], ["Cu", "2i", 0.3779, 0.8311, 0.6969], ["Cu", "2i", 0.4427, 0.4396, 0.7032], ["Se", "2i", 0.0837, 0.5514, 0.8264], ["Se", "2i", 0.1268, 0.1071, 0.8037], ["Se", "2i", 0.3236, 0.3711, 0.4942], ["Se", "2i", 0.3629, 0.9048, 0.4462], ["Se", "2i", 0.4327, 0.8779, 0.1291], ["Se", "2i", 0.4471, 0.3697, 0.1291], ["O", "2i", 0.0151, 0.1673, 0.9297], ["O", "2i", 0.0386, 0.8962, 0.258], ["O", "2i", 0.0423, 0.6422, 0.9394], ["O", "2i", 0.1209, 0.3439, 0.4757], ["O", "2i", 0.132, 0.9224, 0.8399], ["O", "2i", 0.1519, 0.858, 0.4474], ["O", "2i", 0.1804, 0.6857, 0.7149], ["O", "2i", 0.249, 0.2794, 0.1405], ["O", "2i", 0.2595, 0.3808, 0.6351], ["O", "2i", 0.265, 0.4571, 0.8436], ["O", "2i", 0.3004, 0.9518, 0.5815], ["O", "2i", 0.3459, 0.1058, 0.9499], ["O", "2i", 0.3437, 0.752, 0.0688], ["O", "2i", 0.3671, 0.5558, 0.4394], ["O", "2i", 0.3825, 0.0737, 0.3671], ["O", "2i", 0.3865, 0.4322, 0.2547], ["O", "2i", 0.4259, 0.7769, 0.8393], ["O", "2i", 0.4366, 0.771, 0.2488]], "relaxed_in": "r²SCAN", "starting_structure": "a calculated one from the Materials Project"}, "ground_state": {"method": "r²SCAN", "program": "dft", "energy_above_hull_meV_per_atom": 0, "magnetic_order": "antiferromagnetic"}, "notes_on_the_results": {"notes": ["Every transition is moved up by 2.07 eV, which makes the least direct gap 3.42 eV, as in HSE06. The band gap in HSE06 is 3.36 eV, and without phonons nothing is absorbed between the two.", "The transition across r²SCAN's least direct gap, at the zone-boundary point k = (0.5, −0.5, 0), is forbidden or nearly so: its Kane energy 2|p|²/m is under 0.01 eV. No transition at that point up to 3.0 eV higher has a mean Kane energy of 1 eV.", "Some polarisation reaches 1 per μm at 3.43 eV, and at 3.61 eV all of them do, a spread of 0.18 eV. The first polarisation lies at 46° from c and the last at 37° from b, 55° apart. In between, the strongest absorption falls back to 1.2 per μm, at 3.51 eV.", "Up to 10 eV, the mean ε₂, smoothed by 0.1 eV, has peaks of 1.5 at 3.9 eV and 5.1 at 8.9 eV.", "The shift exceeds the gap that it corrects, so the strength of the absorption near the edge is uncertain. Where that absorption is strong, the index is uncertain too, even at long wavelengths. In a magnet one shift for all transitions is crude, and those within an ion's own shell, which colour many such crystals, are missing. Local fields, which are strong in a molecule or a molecular ion, would lower the index most along its bonds, and can halve the birefringence. If p, d or f levels of Pb form a band edge, spin–orbit coupling mixes them, which can brighten a weak or forbidden transition, though not one that parity forbids, and can shrink the spread between polarisations.", "The remaining notes are on the crystal's structure and ground state.", "Without a U, the gap in r²SCAN of a compound with moments on an open d shell can be several times too narrow."]}, "run_times": {"this_property": ["HSE06 single point with band energies (60 atoms, 6 k-points, bands at 1 k-point, spin-polarised): 1.9 min on 32 vCPUs (Intel Xeon).", "r²SCAN single point with independent-particle optics (60 atoms, 48 k-points, 489 bands, k·p interpolation between the k-points, spin-polarised): 17 min on 16 vCPUs (Intel Xeon).", "r²SCAN single point with independent-particle optics (60 atoms, 48 k-points, 1 k-point for the optics, 77 empty bands, spin-polarised): 17 min on 16 vCPUs (Intel Xeon).", "Together these used 9.9 vCPU-hours."]}}